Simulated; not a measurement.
{"formula": "Mg3CoAl3Si2", "space_group": "P-62m", "property": "relaxed structure and formation energy", "method": {"name": "r²SCAN", "program": "dft", "known_error": "On alloys and other crystals with few anions or none in our tests, it missed measured formation enthalpies by 0.05 eV per atom and volumes by 1.5% on average. Its competing phases and elements may have used any of our builds. Put on one zero, their energies agreed within 0.13 meV per atom in nine of ten, but about one magnetic run in fifty ended in another state."}, "notes": ["A learned potential took the relaxation's first steps, and DFT finished it. No distortion of lower symmetry was looked for, except any that an order of spins or orbitals brings, so the crystal may be unstable against one.", "The hull is built from a list of measured and predicted phases of these elements, in the same method. Most of those were relaxed by a learned potential and then loosely by DFT, which in a few left the potential's cell as it was.", "In our tests the cohesive energies of 22 transition metals missed by 0.4 eV per atom on average, and a compound carries its elements' errors in proportion.", "The states at the Fermi level are averaged over about 0.1 eV.", "Our list of phases has no other structure of this formula, so none was compared.", "r²SCAN puts the magnetic metals Cr, Fe and Co too low in energy beside many of their compounds, so one that has been made can seem unstable, most of all where that element is among its competing phases. In our tests, the formation energies of CoSb, Co₂P, Zr₂Co, HfCo₂, FeGe, FeSi and Cr₃Si lay about 0.1 to 0.2 eV per atom above measured ones, but those of Pt's alloys with Cr or Fe (CrPt₃, FePt, FePt₃ and Fe₃Pt) lay about as far below."], "values": {"formation_energy_eV_per_atom": -0.146, "energy_above_hull_meV_per_atom": 119, "cohesive_energy_eV_per_atom": 3.48, "band_gap_eV": 0.0, "states_at_fermi_level_per_eV_per_atom": 0.23, "unenhanced_sommerfeld_coefficient_mJ_per_K2_per_mol_of_atoms": 0.53, "density_g_per_cm3": 3.05, "volume_Å3_per_atom": 16.26, "magnetic_order": "none", "dimensions_of_bonding": 3, "is_polar": false, "nearest_neighbours_Å": {"Co–Al": 2.43, "Al–Si": 2.67, "Mg–Co": 2.67}, "neighbours": {"Mg": "1 Co at 2.67 Å, 4 Si at 2.78 Å and 6 Al (4 at 2.94 and 2 at 3.12 Å)", "Co": "6 Al at 2.43 Å and 3 Mg at 2.67 Å", "Al": "2 Co at 2.43 Å, 2 Si at 2.67 Å, 2 Al at 2.87 Å and 6 Mg (4 at 2.94 and 2 at 3.12 Å)", "Si": "3 Al at 2.67 Å and 6 Mg at 2.78 Å"}, "shortest_distances_of_other_pairs_Å": {"Mg–Mg": 3.57, "Co–Co": 3.57, "Si–Si": 3.57}, "lowest_mixture_of_other_formulas": [{"formula": "Mg2Si", "space_group": "Fm-3m", "share_of_atoms": 0.5, "formation_energy_eV_per_atom": -0.204, "structure_is_from": "the Materials Project"}, {"formula": "Co2Al9", "space_group": "P2_1/c", "share_of_atoms": 0.238, "formation_energy_eV_per_atom": -0.283, "structure_is_from": "the Materials Project"}, {"formula": "Co6Al11Si6", "space_group": "P2_1/c", "share_of_atoms": 0.213, "formation_energy_eV_per_atom": -0.366}, {"formula": "CoAl3", "space_group": "P6_3/mmc", "share_of_atoms": 0.049, "formation_energy_eV_per_atom": -0.366, "structure_is_by_analogy": true}], "energy_above_that_mixture_meV_per_atom": 119}, "structure": {"cell": {"a": 6.882, "c": 3.567}, "sites": [["Mg", "3f", 0.3878, 0, 0], ["Co", "1a", 0, 0, 0], ["Al", "3g", 0.7592, 0, 0.5], ["Si", "2d", "1/3", "2/3", 0.5]], "relaxed_in": "r²SCAN", "before_relaxation": {"source": "a calculated one from the Alexandria database", "space_group": "P-62m", "cell": {"a": 6.91, "c": 3.601}, "sites": [["Mg", "3f", 0.39, 0, 0], ["Co", "1a", 0, 0, 0], ["Al", "3g", 0.7567, 0, 0.5], ["Si", "2d", "1/3", "2/3", 0.5]]}}, "notes_on_the_results": {"notes": ["The formation energy is relative to hcp Mg, ferromagnetic fcc Co (lower in r²SCAN than its usual form), fcc Al and diamond Si.", "No lower state came from starting with parallel or opposed spins."]}, "run_times": {"relaxation_and_ground_state": ["The learned potential PET-OMat, first guess at the structure, which DFT may not use (9 atoms): 11 s on 4 vCPUs (AMD EPYC).", "r²SCAN single point, 7 runs: from 10 s (9 atoms, 250 k-points, light settings) to 21 s (9 atoms, 250 k-points, spin-polarised, light settings) on 4 vCPUs (Intel Xeon), summing to 2.0 min.", "r²SCAN single point, 2 runs (18 atoms, 180 k-points, spin-polarised, light settings): 7 s each on 16 vCPUs (AMD EPYC).", "r²SCAN relaxation (9 atoms, 396 k-points, 9 steps): 33 s on 4 vCPUs (Intel Xeon).", "r²SCAN relaxation (9 atoms, 686 k-points, 5 steps): 8 s on 16 vCPUs (AMD EPYC).", "r²SCAN single point with band energies (9 atoms, 396 k-points, bands at 148 k-points): 14 s on 16 vCPUs (Intel Xeon).", "Together these used 20 vCPU-minutes."]}}